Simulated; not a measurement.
{"formula": "KCuF3", "space_group": "I4/mcm", "property": "the optical frequencies, with the atoms that move in each", "method": {"name": "lattice dynamics at Γ, starting from the crystal as relaxed in HSEsol", "program": "our DFT code", "as_run": ["Our DFT code calculated the vibrations at Γ by perturbation theory in HSEsol, for the relaxed crystal, in its magnetic order. The force constants come from a coarser k-mesh than usual, on which soft polar vibrations come out too soft."], "in_general": "The harmonic frequencies at the zone centre of the primitive cell are calculated in the ground state's own method and magnetic order, for a metal or an insulator. They leave out the longitudinal shift, anharmonicity and the rest of the zone, so they can't show that a crystal is stable. Against 15 or more crystals' measurements, r²SCAN's and HSE06's highest frequency was typically 2 or 3% off, more if soft. Our DFT code gives the force constants, or VASP the forces on displaced atoms, from which our own scripts take them. The scripts impose the crystal's symmetry and the acoustic sum rule, and find the modes."}, "notes": ["Our DFT code calculated the vibrations at Γ by perturbation theory in HSEsol, for the relaxed crystal, in its magnetic order. The force constants come from a coarser k-mesh than usual, on which soft polar vibrations come out too soft."], "caution": "Some of these results are doubtful; see the notes after them.", "structure": {"cell": {"a": 5.827, "c": 7.744}, "sites": [["K", "4a", 0, 0, 0.25], ["Cu", "4d", 0, 0.5, 0], ["F", "4b", 0, 0.5, 0.25], ["F", "8h", 0.2264, 0.7264, 0]], "relaxed_in": "HSEsol", "starting_structure": "a measured one from the Crystallography Open Database"}, "values": {"lowest_optical_vibration_at_Γ_in_cm⁻¹": null, "highest_vibration_at_Γ_without_the_longitudinal_shift_in_cm⁻¹": null}, "notes_on_the_results": {"notes": ["This tool's values are printed only as calculated, and are too unsure to count as results. It has a soft vibration that may be polar, which may need a finer k-mesh than is used for a cell of this size.", "Optical vibrations at Γ in cm⁻¹, each with the element that has the largest share of its kinetic energy: 28 (×2, 99% F), 61 (100% F), 116 (×2, 73% K), 118 (×2, 98% K), 120 (75% K), 131 (99% K), 153 (×2, 69% F), 181 (92% F), 190 (×2, 57% Cu), 211 (99% F), 236 (69% F), 241 (×2, 66% F), 253 (×2, 100% F), 292 (100% F), 300 (92% Cu), 390 (100% F), 498 (85% F), 507 (×2, 68% F), 562 (100% F). In a polar crystal these are the transverse frequencies.", "Each element's frequency in cm⁻¹, if one of its atoms moved in every primitive cell, all in step, with the other atoms held, as a root mean square over sites and directions: K 113, Cu 258 and F 290. The root mean square of all the frequencies at Γ, with the three acoustic ones as zero, is 258 cm⁻¹."]}, "run_times": {"this_calculation": ["Our DFT code, HSEsol DFPT Γ-point phonons with their ground state (20 atoms, 3×3×3 k-mesh, spin-polarised): 22 min on 32 vCPUs (Intel Xeon)."]}}